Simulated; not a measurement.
{"formula": "Mg10Si3O14(OH)4", "space_group": "Pnnm", "property": "relaxed structure and ground state", "method": {"name": "PBE+D3", "program": "dft", "in_general": "The crystal is relaxed with density functional theory in a plane-wave PAW code, using PBE+D3, with spin. That is PBE, a GGA functional, with the D3(BJ) correction for dispersion forces. DFT starts from a learned potential's guess (PET-MAD or PET-OMat) where that lies near the starting structure, and from the starting structure too where the guess goes far. A few collinear magnetic orders are tried wherever a moment survives, and the relaxation keeps the starting symmetry unless such an order lowers it. All this is at 0 K, for perfectly ordered crystals, without zero-point energy, spin–orbit coupling or a Hubbard U."}, "values": {"volume_Å3_per_atom": 8.94, "density_g_per_cm3": 3.29, "formation_energy_eV_per_atom": -2.561, "band_gap_eV": 5.2, "least_direct_gap_eV": 5.2, "magnetic_order": "none"}, "structure": {"cell": {"a": 5.113, "b": 13.999, "c": 8.745}, "sites": [["Mg", "4e", 0, 0, 0.3415], ["Mg", "4f", 0, 0.5, 0.3218], ["Mg", "4g", 0.3329, 0.1742, 0], ["Mg", "8h", 0.1574, 0.8231, 0.1761], ["H", "8h", 0.0802, 0.1903, 0.3985], ["Si", "2a", 0, 0, 0], ["Si", "4g", 0.0145, 0.3764, 0], ["O", "4g", 0.0084, 0.2583, 0], ["O", "4g", 0.2953, 0.5865, 0], ["O", "4g", 0.3049, 0.9207, 0], ["O", "8h", 0.0195, 0.2468, 0.3416], ["O", "8h", 0.1454, 0.0736, 0.1457], ["O", "8h", 0.168, 0.4138, 0.1569]], "relaxed_in": "PBE+D3", "starting_structure": "a published one from the Crystallography Open Database, whose coordinates are uncertain", "before_relaxation": {"space_group": "Pnn2", "cell": {"a": 5.109, "b": 14.024, "c": 8.733}, "sites": [["Mg", "2a", 0, 0, 0], ["Mg", "2a", 0, 0, 0.317], ["Mg", "2b", 0, 0.5, 0.3339], ["Mg", "2b", 0, 0.5, 0.9755], ["Mg", "4c", 0.1539, 0.176, 0.8383], ["Mg", "4c", 0.1642, 0.1775, 0.4873], ["Mg", "4c", 0.1721, 0.3269, 0.1572], ["H", "4c", 0.1, 0.8, 0.0625], ["H", "4c", 0.18, 0.73, 0.2125], ["Si", "2a", 0, 0, 0.6548], ["Si", "4c", 0.0141, 0.6234, 0.6574], ["O", "4c", 0.0048, 0.7402, 0.6555], ["O", "4c", 0.012, 0.7552, 0.0005], ["O", "4c", 0.022, 0.7505, 0.3174], ["O", "4c", 0.144, 0.924, 0.5094], ["O", "4c", 0.147, 0.9298, 0.8006], ["O", "4c", 0.153, 0.5855, 0.5026], ["O", "4c", 0.185, 0.5889, 0.8146], ["O", "4c", 0.1931, 0.5783, 0.1575], ["O", "4c", 0.2088, 0.9153, 0.1689]]}}, "measured": ["Measured at an unlisted temperature: a = 5.089 Å, b = 13.968 Å and c = 8.696 Å (Pacalo and Parise, American Mineralogist 77, 681, 1992; COD 9001445). That crystal was made under high pressure. The relaxed volume is 1.3% larger. In the measured cell, the relaxed fractional coordinates put every atom but H within 0.03 Å of its measured place, and every H within 0.12 Å. A measured place of H is often rough, above all where it was found with X-rays, which hardly see H and put it too near the atom that it is bonded to.", "The calculation began from the structure of COD 9007379 (Koch-Müller et al., Physics and Chemistry of Minerals, 2005)."], "notes_on_the_results": {"notes": ["Relaxed Mg₁₀Si₃O₁₄(OH)₄: space group Pnnm, 70 atoms in the primitive cell, 8.94 Å³ per atom, 3.29 g/cm³", "The crystal began in space group Pnn2 with 70 atoms in the primitive cell, and ended within 0.03 Å of this higher symmetry.", "Neighbours: Mg1, Mg2 and Mg3 have 6 O at 2.01 to 2.28 Å [MgO₆ octahedron, uneven bonds, angles 73 to 100°]. Mg4 has 6 O at 1.97 to 2.19 Å [MgO₆ octahedron, uneven bonds, angles 75 to 100°]. H has 1 O at 0.99 Å, and faces 1 O at 1.82 Å (O–H···O 178°). Si1 has 6 O (4 at 1.80 and 2 at 1.91 Å) [SiO₆ octahedron]. Si2 has 4 O (1 at 1.65 and 3 at 1.67 Å) [SiO₄ tetrahedron]. O1 and O6 have 1 Si at 1.65 to 1.67 Å and 3 Mg at 2.03 to 2.13 Å. O2 has 1 Si at 1.67 Å and 2 Mg at 2.12 Å. O3 has 1 Si at 1.91 Å and 5 Mg (2 at 2.16, 2 at 2.19 and 1 at 2.28 Å). O4 has 1 H at 0.99 Å and 3 Mg (2 at 1.97 and 1 at 2.01 Å). O5 has 1 Si at 1.80 Å and 4 Mg (1 at 2.10, 2 at 2.13 and 1 at 2.14 Å). The shortest Mg–Mg distance is 2.77 Å, Mg–Si 2.97 Å and Si–Si 3.46 Å.", "DFT ends in this structure both from the starting structure and from a learned potential's guess.", "Formation energy: −2.561 eV per atom, from hcp Mg (space group P6_3/mmc), H₂ molecules, Si (space group Fd-3m) and O₂ molecules.", "Magnetism: no moments survive from a start with parallel spins.", "Band gap (PBE+D3): 5.20 eV, direct, at Γ."]}, "run_times": {"this_calculation": ["The learned potential PET-MAD, first guess at the structure, which DFT may not use (70 atoms): 20 s on 4 vCPUs (AMD EPYC).", "PBE+D3 single point, 3 runs (70 atoms): from 15 s (60 k-points) to 21 s (16 k-points, spin-polarised) on 16 vCPUs (AMD EPYC), summing to 56 s.", "PBE+D3 relaxation, 2 runs (70 atoms): 30 s (16 k-points, 7 steps) and 42 s (12 k-points, 10 steps) on 16 vCPUs.", "PBE+D3 single point with band energies, 2 runs (70 atoms, 16 k-points): 12 s (bands at 5 k-points) and 62 s (bands at 46 k-points) on 16 vCPUs.", "s-dftd3, D3 dispersion energies at several volumes (70 atoms): 2 s on 4 vCPUs (Intel Xeon).", "Together these used 55 vCPU-minutes."]}}